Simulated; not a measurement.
{"formula": "SrMgSn", "space_group": "P-62m", "property": "Bader charges", "method": {"name": "r²SCAN, with Bader's analysis of the density", "program": "our DFT code", "known_error": "In our tests on over 100 crystals, our DFT code's and VASP's mean charges of an element differed by 0.01 e in the median, and by about 0.3 e at most, in perchlorates, where our DFT code's match a calculation with all the electrons."}, "notes": ["Sites are numbered by element in the order of the structure's list, and are given only where an element's atoms differ by 0.05 e or more.", "A Bader charge is not an oxidation state: in a salt it's usually smaller, and in an alloy it also counts how the atoms share the space.", "Our own script averages the atoms' charges, and gives any maximum of the density on a bond between two like atoms of a non-metal or metalloid to those atoms.", "Electrons between the atoms, as in an electride, count as an atom's unless the density has a maximum there.", "The values leave out spin–orbit coupling."], "caution": "The crystal's structure or ground state is in some doubt; see the notes after the results.", "structure": {"cell": {"a": 7.909, "c": 4.93}, "sites": [["Sr", "3f", 0.4276, 0, 0], ["Mg", "3g", 0.7515, 0, 0.5], ["Sn", "1a", 0, 0, 0], ["Sn", "2d", "1/3", "2/3", 0.5]], "relaxed_in": "r²SCAN", "starting_structure": "a calculated one from the Alexandria database"}, "values": {"mean_charges_e": {"Sr": 1.32, "Mg": 1.32, "Sn": -2.64}, "charges_of_unlike_sites_e": {"Sn1": -2.82, "Sn2": -2.55}, "mean_basin_volumes_Å3": {"Sr": 21.2, "Mg": 10.7, "Sn": 57.1}}, "ground_state": {"method": "r²SCAN", "program": "our DFT code", "energy_above_hull_meV_per_atom": 27, "magnetic_order": "none"}, "notes_on_the_results": {"notes": ["The remaining notes are on the crystal's structure and ground state.", "The crystal lies 27 meV per atom above another structure of this formula, a measured one (COD 1523525) in space group Pnma.", "The ground state's bands, in r²SCAN, touch or overlap only slightly, and that functional can close a real gap."]}, "run_times": {"this_property": ["Our DFT code, r²SCAN single point with Bader charges (9 atoms, 200 k-points): 20 s on 4 vCPUs (AMD EPYC)."]}}